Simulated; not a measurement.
{"formula": "Sm3CuGeS7", "space_group": "P6_3", "property": "electric field gradients and quadrupole couplings", "method": {"name": "r²SCAN", "program": "our DFT code", "known_error": "In our tests on 74 crystals, 83 quadrupole couplings of various elements lay typically 10% from the measured ones, and within 25% four times in five, though small ones can be far off."}, "notes": ["The gradients are for atoms at rest. Vzz is the tensor's principal value of largest size. A coupling is the size of eQVzz/h, for the isotope's tabulated quadrupole moment Q (Stone, IAEA, INDC(NDS)-0833, 2021). A site's number counts its element's sites in the structure's order.", "Any hyperfine field from the 4f moments of Sm is left out.", "The remaining notes are on the crystal's structure and ground state.", "Sm is calculated as trivalent, with its 4f electrons held in the core, so their moment and levels are left out. Its PAW file is pslibrary's, regenerated with an added f projector that was set by agreement with VASP.", "Sm's empty 4f level may really lie below the conduction band, and narrow the gap.", "r²SCAN puts Cu's and Ag's filled d levels too high, so such a compound's gap is typically 0.6 to 1.1 eV too narrow, and can close."], "caution": "Some of these results are doubtful; see the notes after them.", "values": {"sites": {"Sm": {"Vzz_1e21_V_per_m2": null}, "Cu": {"Vzz_1e21_V_per_m2": 8.59, "asymmetry": 0.0, "Vzz_axis": "along c", "isotope": "63Cu", "quadrupole_coupling_size_MHz": 45.7, "highest_NQR_line_MHz": 22.8}, "Ge": {"Vzz_1e21_V_per_m2": -2.3, "asymmetry": 0.0, "isotope": "73Ge", "quadrupole_coupling_size_MHz": 10.9, "highest_NQR_line_MHz": 1.82}, "S1": {"Vzz_1e21_V_per_m2": 13.3, "asymmetry": 0.0, "isotope": "33S", "quadrupole_coupling_size_MHz": 22.3, "highest_NQR_line_MHz": 11.1}, "S2": {"Vzz_1e21_V_per_m2": 2.82, "asymmetry": 0.92, "isotope": "33S", "quadrupole_coupling_size_MHz": 4.73, "highest_NQR_line_MHz": 2.68}, "S3": {"Vzz_1e21_V_per_m2": 13.3, "asymmetry": 0.1, "isotope": "33S", "quadrupole_coupling_size_MHz": 22.4, "highest_NQR_line_MHz": 11.2}}}, "structure": {"cell": {"a": 10.057, "c": 5.826}, "sites": [["Sm", "6c", 0.1294, 0.3569, 0], ["Cu", "2a", 0, 0, 0.0389], ["Ge", "2b", "1/3", "2/3", 0.4167], ["S", "2b", "1/3", "2/3", 0.7912], ["S", "6c", 0.0933, 0.2539, 0.5257], ["S", "6c", 0.1026, 0.582, 0.2616]], "relaxed_in": "r²SCAN", "starting_structure": "a calculated one from the Materials Project"}, "ground_state": {"method": "r²SCAN", "program": "our DFT code", "energy_above_hull_meV_per_atom": 0, "magnetic_order_without_4f_moments": "none"}, "notes_on_the_results": {"notes": ["In 10²¹ V/m², Vzz comes out as −9.62 (asymmetry 0.92) at Sm. That isn't given as a value, since the 4f electrons are frozen as a round shell, which leaves out their own gradient.", "By Löwdin's projections, Cu's d orbitals hold 9.75 electrons, and dxy + dx²−y² − (dxz + dyz)/2 − dz² is −0.10, with z along the axis of Vzz. These counts move charge from anions to cations, so they compare only between sites with like neighbours, and to about 0.03 electron. A positive imbalance makes Vzz more positive, but uneven p orbitals, which aren't counted, often outweigh it.", "Where the asymmetry is near 1, Vzz's sign and axis say little."]}, "run_times": {"this_property": ["Our DFT code, r²SCAN single point with electric field gradients (24 atoms, 112 k-points): 17 s on 16 vCPUs (AMD EPYC).", "Our DFT code, r²SCAN single point (24 atoms, 112 k-points): 23 s on 16 vCPUs (AMD EPYC).", "Together these used 11 vCPU-minutes."]}}